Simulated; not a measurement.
{"subject": "Diffusion of one W adatom on W(110) under 3% of biaxial compression", "series": ["Adatoms on W(110) under 3% of biaxial compression, in which the adatom changes", "W adatoms on W(110), under strain, in which the biaxial strain changes"], "substrate": "The cell has W₆₄ and one adatom, in 10.62 × 10.62 Å at 109°, and is 22.2 Å high. It was cut from the bcc crystal (a = 3.162 Å in r²SCAN+rVV10), with close-packed rows along x, and its lowest 32 atoms are held. The clean slab was relaxed in each semilocal method, also from one random shake, which found nothing lower by over 0.02 eV. No other reconstruction was tried, whatever the real face does.", "method": {"r²SCAN+rVV10": "Plane-wave PAW in the DFT code, with a cutoff of 450 eV (the middle of a smooth one), 3 × 3 k-points centred on Γ, Gaussian smearing of 0.15 eV extrapolated to zero, and a dipole correction. Sites and saddles were run without spin, unless a test of each found a lower magnetic state. Each site and saddle is converged to 0.03 eV/Å on DFT's own forces, and each saddle's DFT curvature along its path is negative or nearly zero, unless a doubt says otherwise. Forces had an SCF tolerance of 1e-6 eV an atom, which is looser than the default. Each energy had the default, and the program's search for lower electronic states.", "PBEsol": "Converged in the same way at its own lattice constant (-0.2%), with a cutoff of 420 eV. Its points began at r²SCAN+rVV10's, and it had no search of its own for other sites or paths.", "RPBE": "Converged in the same way at its own lattice constant (+1.1%), with a cutoff of 420 eV. Its points began at r²SCAN+rVV10's, and it had no search of its own for other sites or paths.", "search": "The learned potential PET-MAD-S v1.6.0 and then PET-OMat-S v1.0.0, corrected to this case's 10 r²SCAN+rVV10 points, proposed the structures. From 6 unlike places it found 1 site and traced 2 paths between sites, and 2 exchanges with one surface atom, of which DFT followed the lowest if it came within about 0.6 eV of the hops. Every energy here is DFT's, but which sites a saddle joins, and the stability of each point in other directions, rest on that corrected potential.", "left_out": "The energies have no zero-point or thermal part, and no spin–orbit coupling. The cell is neutral, and the surface has no defects but those named."}, "known_errors": ["No measurement on a strained, capped, alloyed or partly covered metal was compared. Against 87 measured barriers on flat faces, mostly of metals, r²SCAN+rVV10's median error is 26% (0.08 eV), more often too high than too low, which misses our mark of 20%. Between cases that share an adatom or a substrate and differ by over 0.1 eV, it has the right order in 169 of 186 pairs, with a mean error of 47% of the mean difference. The measurements have errors too, and those of different laboratories sometimes differ severalfold. On the 67 that all three have, the median errors are 25% in r²SCAN+rVV10, 26% in PBEsol and 19% in RPBE.", "Against 26 measured adsorption energies of metal atoms, nearly all on metals, r²SCAN+rVV10's median error is 26% (0.53 eV; always guessing the measured median gives 15%), and it binds too strongly in 21. That misses our mark of 10%.", "A harder search from other starts, begun on another potential, was made for 24 random cases of this sort. It changed none of 31 barriers by over 0.03 eV, and 2 more had a value in only one of the searches. Rearranged structures are only met by chance, and it met one over 0.1 eV below the usual search's lowest in 1 of those cases. In one its lowest site was 1.6 eV (20%) higher.", "In 15 random cases on flat metals, two more layers with a finer k-mesh and more vacuum changed barriers by a mean of 0.01 eV (2% of their mean size) and at most 0.03 eV, and adsorption energies by a mean of 0.04 eV (1% or less of their mean size) and at most 0.14 eV. In 1 case the larger cell gave no barrier. In one more the two cells' lowest sites were unlike structures, 2.8 eV apart.", "In 11 random cases on flat metals, a wider cell changed barriers by a mean of 0.01 eV (3% of their mean size) and at most 0.07 eV, and adsorption energies by a mean of 0.04 eV (1% of their mean size) and at most 0.11 eV. In one more the two cells' lowest sites were unlike structures, 1.1 eV apart."], "meanings": "An adsorption energy is from the clean slab and the free atom, and is negative where the atom binds. A barrier for hopping is the highest saddle on the lowest route that was found from the adatom's lowest site to a copy of it, less that site's energy. A structure counts as rearranged, and not as a site, if an atom of the slab has left its place, or if the adatom lies over 2 Å below where it would touch the slab from above (by covalent radii).", "energies_eV": {"barrier for hopping, in the easiest direction": {"r²SCAN+rVV10": 0.946, "PBEsol": 0.924, "RPBE": 0.898}, "adsorption energy": {"r²SCAN+rVV10": -6.745, "PBEsol": -7.467, "RPBE": -6.309}}, "agreement_between_methods": ["The barrier for hopping spans 0.048 eV among these 3 methods, or 5% of their mean size.", "The adsorption energy spans 1.158 eV among these 3 methods, or 17% of their mean size.", "They agree on the sign of each energy that more than one of them gives."], "rates_per_second": {"about": "At 25, 100, 250 and 400 °C, for crossing one copy of that saddle from the site that its barrier counts from, by transition-state theory with no tunnelling or recrossing. Every method takes r²SCAN+rVV10's prefactors, which treat the adatom alone, on a held slab, as a quantum harmonic oscillator. The prefactors haven't been checked against measurements, and an error of 0.1 eV in a barrier changes a rate 49-fold at 25 °C and 5.6-fold at 400 °C.", "hopping, in the easiest direction": {"prefactor": "1.7e12, 1.7e12, 1.7e12, 1.7e12 (from vibrations of 1.6, 3.6 and 5.9 THz at the site, and 3.4 and 6.0 THz across the saddle)", "r²SCAN+rVV10": "1.8e-4, 2.9e-1, 1.3e3, 1.4e5", "PBEsol": "4.1e-4, 5.7e-1, 2.1e3, 2.1e5", "RPBE": "1.1e-3, 1.3e0, 3.8e3, 3.2e5", "fastest_over_slowest": "6.5, 4.4, 2.9, 2.3"}}, "routes_in_r²SCAN+rVV10": {"barrier for hopping, in the easiest direction": "Routes of this height span the whole plane. On the corrected potential one of them has 1 move, of 2.7 Å, and advances by (2.7, 0.0) Å."}, "sites_and_saddles_in_r²SCAN+rVV10": {"lowest site": {"place": "a long bridge (the lattice's own site)", "nearest_neighbours_A": "2 W at 2.45, 2 W at 2.75", "height_over_the_clean_slab's_outermost_atom_A": 1.89, "most_displaced_atom_of_the_slab": "W, by 0.14 Å", "adatom's_Bader_charge_e": -0.17, "adatom's_Hirshfeld_moment_muB": 0.0, "change_in_the_work_function_eV": -0.65, "atoms_around_the_adatom_A": "W 0.00 0.00 0.00; W -0.91 -1.28 -1.88; W 0.91 1.28 -1.88; W -1.73 1.23 -1.75; W 1.73 -1.23 -1.75; W 0.00 0.00 -4.11"}, "saddle of the hop": {"energy_over_the_lowest_site_eV": 0.946, "place": "a short bridge", "nearest_neighbours_A": "2 W at 2.39", "height_over_the_clean_slab's_outermost_atom_A": 1.91, "most_displaced_atom_of_the_slab": "W, by 0.11 Å", "adatom's_Bader_charge_e": -0.12, "adatom's_Hirshfeld_moment_muB": 0.0, "change_in_the_work_function_eV": -0.6, "adatom's_rough_share_of_the_motion_along_the_path": 0.93, "atoms_around_the_adatom_A": "W 0.00 0.00 0.00; W 1.41 0.01 -1.94; W -1.41 -0.01 -1.94; W -0.43 -2.45 -1.82; W 0.43 2.45 -1.82; W 2.23 -2.50 -1.86; W -2.23 2.50 -1.86"}}, "clean_surface": {"work_function_eV": {"r²SCAN+rVV10": 5.13, "PBEsol": 5.03, "RPBE": 4.82}, "top_layer's_d_band_centre_from_the_Fermi_level_eV": {"r²SCAN+rVV10": {"W": -0.04}}}, "free_atom": {"moment_muB": {"r²SCAN+rVV10": 6.0, "PBEsol": 6.0, "RPBE": 6.0}, "note": "Each is that method's lowest state, while the real atom has 4 unpaired electrons (by ASE's table)."}, "run_times": ["r²SCAN+rVV10 relaxation of a bulk metal in the DFT code (1 atoms): 9 s on 8 vCPUs (AMD EPYC).", "r²SCAN+rVV10 relaxation of a clean slab (64 atoms): 330 s on 16 vCPUs (AMD EPYC).", "search for sites and paths on the learned potential PET-MAD-S v1.6.0 (65 atoms): 222 s on 8 vCPUs (AMD EPYC).", "r²SCAN+rVV10 single points that steer the search in the DFT code, 3 runs (65 atoms): 86 to 176 s each on 16 vCPUs (AMD EPYC, Intel Xeon, Intel Xeon 6975P-C).", "search for sites and paths on the learned potential PET-OMat-S v1.0.0, corrected to the DFT points so far, 3 runs (65 atoms): 73 to 278 s each on 8 vCPUs (AMD EPYC, Intel Xeon).", "r²SCAN+rVV10 points that settle a minimum, and its search for lower states, in the DFT code (65 atoms): 799 s on 16 vCPUs (AMD EPYC).", "r²SCAN+rVV10 points that settle a saddle, and its search for lower states, in the DFT code (65 atoms): 335 s on 16 vCPUs (AMD EPYC).", "r²SCAN+rVV10 single point of a clean slab, with the search for lower states, in the DFT code (64 atoms): 688 s on 16 vCPUs (AMD EPYC).", "r²SCAN+rVV10 states of a free atom in the DFT code (1 atoms): 31 s on 8 vCPUs (AMD EPYC).", "r²SCAN+rVV10 single points for the adatom's vibrations in the DFT code, 2 runs (65 atoms): 414 to 465 s each on 16 vCPUs (Intel Xeon, Intel Xeon Platinum 8488C).", "PBEsol relaxation of a bulk metal in the DFT code (1 atoms): 8 s on 8 vCPUs (AMD EPYC).", "PBEsol relaxation of a clean slab, 2 runs (64 atoms): 25 to 230 s each on 16 vCPUs (AMD EPYC, Intel Xeon 6975P-C).", "PBEsol single point of a clean slab, with the search for lower states, in the DFT code (64 atoms): 453 s on 16 vCPUs (Intel Xeon).", "PBEsol states of a free atom in the DFT code (1 atoms): 13 s on 8 vCPUs (AMD EPYC).", "PBEsol points that settle a minimum, and its search for lower states, in the DFT code (65 atoms): 272 s on 16 vCPUs (Intel Xeon).", "PBEsol points that settle a saddle, and its search for lower states, in the DFT code (65 atoms): 316 s on 16 vCPUs (Intel Xeon 6975P-C).", "RPBE relaxation of a bulk metal in the DFT code (1 atoms): 7 s on 8 vCPUs (AMD EPYC).", "RPBE relaxation of a clean slab, 2 runs (64 atoms): 37 to 636 s each on 16 vCPUs (Intel Xeon, Intel Xeon Platinum 8375C).", "RPBE single point of a clean slab, with the search for lower states, in the DFT code (64 atoms): 576 s on 16 vCPUs (Intel Xeon).", "RPBE states of a free atom in the DFT code (1 atoms): 13 s on 8 vCPUs (AMD EPYC).", "RPBE points that settle a minimum, and its search for lower states, in the DFT code (65 atoms): 764 s on 16 vCPUs (Intel Xeon).", "RPBE points that settle a saddle, and its search for lower states, in the DFT code (65 atoms): 386 s on 16 vCPUs (Intel Xeon)."]}